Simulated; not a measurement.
{"formula": "BaPd(SO4)2", "space_group": "C2/m", "property": "point defect", "of": {"defect": "La on Ba's site"}, "method": {"name": "r²SCAN supercell at one k-point, searched from several starting structures in PBEsol, relaxed in VASP, given its energies by single points in our DFT code, corrected for its size, and set against HSE06's band edges", "program": "VASP 6.6.1 for the supercells' structures, with our DFT code for their energies, our DFT code for the band edges and the permittivity, and pydefect 0.10.1 for the correction", "known_error": "Twenty donors' levels were 0.15 eV from measured ones on average, but the seven deeper than 0.1 eV were 0.4 off and the worst 1.4; formation energies were 0.5 eV off for Schottky and Frenkel pairs, nearly all in halides, and a like calculation of neutral oxygen vacancies was 0.8 eV off. All those tests but the oxygen vacancies' had VASP's energies for the supercells, and not our DFT code's. The cells weren't relaxed again in our DFT code, which would usually change the energies only slightly. A capture's relaxation and emission peak are more sensitive to that."}, "notes": ["Charges from +1 to −1 were calculated, in a supercell of 48 atoms whose images lie 9.6 Å apart. There, at one mean-value k-point, away from Γ, VASP relaxed eleven defect structures with PBEsol, and then, with r²SCAN, the best at each charge that the defect held. A relaxation stops, often at its first step in the second functional, once it is predicted to gain under 4 meV more in the first or 8 meV in the second, and that gain is counted. One that runs out of steps may have up to 50 meV left. The size correction (after Kumagai and Oba) uses a static permittivity of 4.9 to 8.3 by axis.", "Only the nearest neighbours are listed, so longer bonds may be left out. In such a compound of Pd, HSE06's gap may be too wide as well as too narrow, and the levels' depths err with it. The edges' error also passes into the formation energies of charged states, and of those with a shallow or localised carrier.", "The remaining notes are on the crystal's structure and ground state.", "In our tests on compounds of Rh, Ir, Pd, Pt or Au with oxygen or a halogen, the gap in r²SCAN was typically 30 to 50% narrower than HSE06's, which may itself be too wide."], "caution": "Some of these results are doubtful; see the notes after them.", "values": {"host_band_gap_eV": 3.33, "stable_charges": [1, 0], "further_charges_may_be_stable": true, "transition_levels": [{"charges": "+1/0", "above_valence_band_eV": 2.08, "below_conduction_band_eV": 1.25}], "formation_energy_with_fermi_level_at_valence_band_top_eV": {"+1": -0.83, "0": 1.25}, "formation_energy_with_fermi_level_in_mid_gap_eV": 0.84, "growth_for_these_energies": {"favours_the_defect": "most", "chemical_potentials_from_elements_at_0_K_eV": {"La": -10.27, "Ba": -8.29}, "in_equilibrium_with": ["the phases into which the crystal would decompose, in its place", "elemental Pd", "solid BaSO₄ from the Materials Project", "solid PdSO₄ from OQMD", "solid La₂(SO₄)₃ (structure by analogy)"]}, "unpaired_electrons": {"+1": 0, "0": 1}, "capture_of_a_carrier": {"charge_before": 0, "captures": "hole", "zero_phonon_line_eV": 2.08, "relaxation_energy_eV": null, "mean_phonon_energy_meV": null, "huang_rhys_factor": null, "classical_barrier_to_nonradiative_capture_eV": null, "emission_peak_if_radiative_eV": null, "emission_width_at_300_K_eV": null}}, "structure": {"cell": {"a": 10.408, "b": 5.069, "c": 8.14, "beta": 118.7}, "sites": [["Ba", "2a", 0, 0, 0], ["Pd", "2c", 0, 0, 0.5], ["S", "4i", 0.406, 0, 0.232], ["O", "4i", 0.285, 0, 0.2724], ["O", "4i", 0.3637, 0, 0.0317], ["O", "8j", 0.0027, 0.2606, 0.314]], "relaxed_in": "r²SCAN", "starting_structure": "a calculated one from the Alexandria database"}, "ground_state": {"method": "r²SCAN", "program": "our DFT code", "energy_above_hull_meV_per_atom": 25, "magnetic_order": "none"}, "notes_on_the_results": {"notes": ["Aligned by the mean electrostatic potential, HSE06's valence-band top lies 1.08 eV below r²SCAN's, and its conduction-band bottom 0.68 eV above r²SCAN's, whose gap is 1.57 eV with the supercell's settings. Unless it is said below, a deep level stays put while those edges move, so its depth changes by that edge's shift.", "The formation energies and levels are from single points in our DFT code with r²SCAN, at the same k-point, on the structures that VASP relaxed: the perfect cell's and the defect's at charges of +1, 0 and −1. The elements' energies are our DFT code's too, as the chemical potentials are. The structures, the spins, the orbitals that decide which states count and the relaxation that follows a capture are VASP's. So are r²SCAN's own gap and band edges above, and the energy by which the perfect crystal traps a carrier, which therefore compares only roughly with the energies here.", "At a charge of +1, it has 10 O at 2.48 to 2.91 Å, where Ba had 10 O at 2.72 to 2.98 Å. At a charge of 0, with one unpaired electron and 84% of the atoms' spin on one Pd, it has 10 O at 2.54 to 2.96 Å, where Ba had 10 O at 2.72 to 2.98 Å.", "These energies put the crystal 25 meV per atom above its competing phases of other formulas, which is within the functional's error, so it is taken as level with them, which narrows the chemical potentials' range or fixes them.", "At a charge of 0 the defect can capture a hole from the valence-band top, which frees 2.08 eV. The energy that the atoms then give to phonons is uncertain, since before they move the captured carrier may lie partly in a band, so it isn't given, and nor is what follows from it. Any error in HSE06's gap passes into these energies. The hole is taken from its band's edge, though by this method it first traps itself in this crystal, by 0.43 eV, which would lower the zero-phonon line by as much.", "Where La has a partly filled d or f shell, its levels are less sure, since r²SCAN misplaces such a shell. At a charge of −1 the extra electrons spread widely from each of the search's usual starting structures that settled in PBEsol, whose conduction band lies too low. So four distorted starting structures were relaxed again at a k-point where that band lies 0.09 eV higher. The lowest structure that kept those electrons localised gave no such state back at the usual k-point, with its atoms held. A DX centre isn't ruled out.", "These numbers aren't settled, and are only for information. With the Fermi level at the valence-band top, the formation energy came out at 5.78 eV at a charge of −1.", "O₂ is taken as no richer than at 1000 K and 1 bar, and all else is at 0 K. With the Fermi level less than 0.83 eV above the valence-band top its energy is below zero, so it would form until it had pushed the Fermi level back."]}, "run_times": {"this_property": ["Our DFT code, r²SCAN single point (12 atoms, 60 k-points): 12 s on 4 vCPUs (Intel Xeon).", "Our DFT code, HSE06 single point with band energies (12 atoms, 60 k-points, bands at 2 k-points): 52 s on 16 vCPUs (Intel Xeon).", "Our DFT code, r²SCAN single point with band energies (12 atoms, 100 k-points, bands at 4 k-points): 12 s on 4 vCPUs (Intel Xeon).", "Our DFT code, r²SCAN DFPT Γ-point phonons, permittivity and Born charges with their ground state (12 atoms, 100 k-points, further k-points of its own for the field's response): 56 s on 16 vCPUs (Intel Xeon).", "pydefect, finite-size charge corrections, 13 runs: 2 to 3 s each on 4 vCPUs (AMD EPYC), summing to 33 s.", "Our DFT code, r²SCAN single point, 4 runs (48 atoms, 1 k-point): from 10 s to 23 s (spin-polarised) on 4 vCPUs (Intel Xeon), summing to 61 s.", "Its runs, timed or not, include those on the perfect crystal, and any on an element, but not those behind its hull of competing phases."]}}